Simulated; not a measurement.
{"property": "capture of carriers at a defect's level", "host": "wurtzite AlN", "formula": "AlN", "space_group": "P6_3mc", "defect": "Hf on a site of Al next to a vacancy of Al", "symbol": "Hf_Al–v_Al", "level": "(0/-1)", "series": ["Capture at the levels of Hf_Al–v_Al in wurtzite AlN", "Capture at the (0/-1) level of Hf_Al in wurtzite AlN, alone and with a neighbouring defect", "Capture at the (0/-1) level of v_Al in wurtzite AlN, alone and with a neighbouring defect"], "method": "Every value is calculated by DFT, and not measured, in our plane-wave PAW DFT code. Each is under its method's name: the screened hybrid HSE06; DD-r²SCAN, which is r²SCAN with a share of 1/ε∞ = 0.236 of unscreened exact exchange; the middle-range hybrid HISS; or plain r²SCAN, whose gap is too narrow. The cell has 160 sites, on r²SCAN's lattice, with one mean-value k-point and smooth cutoffs centred on 480 eV (HSE06 and HISS) and 510 eV (DD-r²SCAN and r²SCAN). Each charge's start came from a search of many sites, shapes and spins in r²SCAN and HSE06, on an earlier build. HSE06 relaxed those starts. To find two states that a downhill path joins, one charge's structure is then given the other charge and relaxed. Each method relaxed both states at those spins, and followed each along the line through the minima, with closed shells kept unpolarised. Lower electronic states were searched for at both minima's structures, and not at the other points. The points take a looser SCF tolerance than the default, which moved a test's energy by under 0.2 meV. Where the carrier leaves its orbital on the defect, the difference of the two curves is extended as a straight line. Levels have Kumagai and Oba's correction (Phys. Rev. B 89, 195205), and count from that method's own band edges. The ions beyond the cell are added, as a second vibration that a point charge displaces, to the relaxation energies, Huang–Rhys factors, light, barriers and cross-sections. Cross-sections follow Alkauskas, Yan and Van de Walle (Phys. Rev. B 90, 075202), on each method's anharmonic curves. All take HSE06's electron–phonon coupling with the bands within 26 meV of the edge, uncorrected for the cell's charge, and a point charge's Sommerfeld factor at HSE06's harmonic mean mass. That analysis is by our own code. There is no spin–orbit coupling, dispersion term, vibrational entropy or narrowing of the gap by vibrations.", "lab_check": {"result": "This kind missed most of the marks that were set before it was compared with measurements. Only its levels passed. The figures are HSE06's, mostly for Si, Ge and GaN, and no gate oxide or silicon nitride was checked.", "levels": "Passed in HSE06 and DD-r²SCAN, and missed in the other two. 55 of 57 were found, and missed by 0.13 eV on average (10% of the gap), and by up to 0.67. DD-r²SCAN's missed by 0.13, HISS's by 0.18 and r²SCAN's by 0.28. Differences within a host missed by 0.14 eV, which is 90% of their mean size, though those over 0.2 eV had the right sign in 93% of pairs. The only three in oxides (Ga₂O₃ and ZnO) were all about 0.4 eV too shallow (34 to 71% of their depth). HSE06's gaps of GaN and AlN are 8% too narrow, and the other hybrids' 5 to 16% too wide. Oxides' gaps may be further off.", "relaxation_energies": "Missed. 20 were too large by 0.17 eV on average (53% of the measured mean), as an offset and not a factor, and the other hybrids' were larger still. In GaN about 0.07 eV of that comes from how the measured ones are defined. Changes within a host were good to 28%, and those over 0.1 eV had the right sign in 96% of pairs. Ten phonon energies were 37% too low, largely as they leave out the ions beyond the cell.", "light": "Missed. All 16 energies were too low, by 0.45 eV on average (17%; DD-r²SCAN's missed by 12% and HISS's by 11%) and by up to 1.3 in ZnO, though changes over 0.2 eV within a host all had the right sign. Ten widths in GaN were within 11% on average, but their order was unreliable.", "cross_sections": "Missed badly. 30 of 44 got a value. The 16 that release under three times their relaxation energy were off by a median factor of 10, and by up to 10⁵. The other 14 were off by a median factor of about 6,000, and by up to 10¹⁰ or more, nearly all too low, as were all 7 at attractive centres.", "barriers": "Missed. The cross-sections' own had a value for only 11, which missed by 0.02 eV on average, or as much as their size. Of the 16 classical barriers on the curves, 8 were under 0.1 eV, and the rest were 0.12 to 2.3 eV. So a high barrier or a small cross-section here doesn't show that the real capture is slow."}, "known_error": "A random sample, of 69 levels of 25 defects, was repeated in HSE06 in a cell about twice as large, at one k-point. In gaps over 2 eV the levels moved by 0.3% of the gap on average, the relaxation energies by 1.5% of their mean and the barriers by 5% of theirs. In narrower gaps those were 1.3%, 7% and 27%, the last mostly in a few cases. Cross-sections typically moved under twofold, but at worst by over 10⁵ (in Ge). By the later, fuller set of those repeats, about one in nine distances between the minima, and one in seven Huang–Rhys factors, moved by 10% or more. Searching 26 crossings in all coordinates changed their barriers by about 20% of their mean, and lowered 5 by over 0.1 eV. In a small cell, VASP's HSE06 repeated 172 sums of the two relaxation energies to 0.3% of their mean in the wider gaps, and to 0.5% in the narrower. In one more it ended in another electronic state, and was 55% higher. A barrier that rests on an extended curve is rough. Searching 61 defects again, with three times the random moves, found a lower state at 7 of their 183 stable charges (4%).", "definitions": "Q is the mass-weighted distance along the straight line from the higher charge's minimum (x = 0) to the lower's (x = 1). A charge's relaxation energy is its energy at the other's structure above its own minimum. Its phonon energy is from the cell's curvature along Q about that minimum, and its Huang–Rhys factor counts the phonons in its relaxation. A barrier on the curves is the least classical energy at which the two states meet, with the carrier at its band's edge. Tunnelling or a crossing off the line can make a real activation energy far lower, and a repulsive centre's field adds to it. Marcus's is (released − λ)²/4λ, for the mean relaxation energy λ, where the two are within twofold. A capture is inverted if it releases more than the final charge's relaxation energy. Light's energies are vertical ones, between the level and that band's edge. They're given where they lie in the gap and both charges keep the carrier on the defect, and don't show that it glows. A width is at half height, for a Gaussian. It takes one vibration along the line for all those in the cell, and so is narrower than they would give wherever soft and stiff ones both take part. A cross-section is for direct capture by many phonons alone, into one final structure, and is the coefficient over √(3kT/m), with the density-of-states mass. It leaves out capture through excited or hydrogen-like states, other vibrations, Auger capture and light, so a real one can be far larger. The carrier is taken to be in its band, though many oxides trap holes by themselves. A host's atom between the sites, with an empty site beside it, has sometimes just swung aside by about 1 Å, with its bonds whole. A small v is a vacancy.", "notes_with_values_in_HSE06_unless_they_name_another_method": ["Some of these results are doubtful; see the notes after them."], "band_gap_eV": {"HSE06": 5.59, "DD-r²SCAN": 6.65, "HISS": 6.62, "r²SCAN": 4.91}, "level_above_valence_band_eV": {"HSE06": 1.97, "DD-r²SCAN": 2.55, "HISS": 2.5, "r²SCAN": 1.43}, "distance_between_the_minima_u½Å": {"HSE06": 1.24, "DD-r²SCAN": 1.24, "HISS": 1.24, "r²SCAN": 1.13}, "longest_move_of_an_atom_Å": {"HSE06": 0.12, "DD-r²SCAN": 0.12, "HISS": 0.13, "r²SCAN": 0.1}, "part_of_each_relaxation_energy_from_ions_beyond_the_cell_eV": 0.2, "states": [{"charge": 0, "net_spin_μB": 2, "structure_in_HSE06": "One Hf lies 0.36 Å from a 4-fold site of Al, with 5 N at 1.95 to 2.60 Å. A 4-fold site of Al is empty, 2.74 Å from the Hf.", "relaxation_energy_eV": {"HSE06": 0.78, "DD-r²SCAN": 0.85, "HISS": 0.9, "r²SCAN": 0.62}, "phonon_energy_meV": {"HSE06": 56, "DD-r²SCAN": 59, "HISS": 61, "r²SCAN": 53}, "Huang_Rhys_factor": {"HSE06": 12.0, "DD-r²SCAN": 13.0, "HISS": 13.0, "r²SCAN": 9.6}}, {"charge": -1, "net_spin_μB": 1, "structure_in_HSE06": "One Hf lies 0.38 Å from a 4-fold site of Al, with 5 N at 1.93 to 2.56 Å. A 4-fold site of Al is empty, 2.73 Å from the Hf.", "relaxation_energy_eV": {"HSE06": 0.72, "DD-r²SCAN": 0.85, "HISS": 0.91, "r²SCAN": 0.54}, "phonon_energy_meV": {"HSE06": 59, "DD-r²SCAN": 62, "HISS": 64, "r²SCAN": 51}, "Huang_Rhys_factor": {"HSE06": 11.0, "DD-r²SCAN": 12.0, "HISS": 13.0, "r²SCAN": 8.4}}], "electron_capture": {"reaction": "Hf_Al–v_Al(0) + e⁻ → Hf_Al–v_Al(-1)", "centre": "neutral", "energy_released_eV": {"HSE06": 3.63, "DD-r²SCAN": 4.1, "HISS": 4.11, "r²SCAN": 3.47}, "barrier_rests_on_an_extended_curve_in": "HSE06, DD-r²SCAN, HISS and r²SCAN", "barrier_on_the_curves_eV": {"HSE06": "over 2.5", "DD-r²SCAN": "over 2.5", "HISS": "over 2.5", "r²SCAN": "over 2.5"}, "Marcus's_barrier_eV": {"HSE06": "over 2.5", "DD-r²SCAN": "over 2.5", "HISS": "over 2.5", "r²SCAN": "over 2.5"}, "emitted_light_eV": {"HSE06": 2.91, "DD-r²SCAN": 3.25, "HISS": 3.2, "r²SCAN": 2.93}, "its_width_at_0_K_eV": {"HSE06": 0.45, "DD-r²SCAN": 0.55, "HISS": 0.6, "r²SCAN": 0.44}, "absorbed_light_that_frees_the_carrier_eV": {"HSE06": 4.41, "DD-r²SCAN": 4.95, "HISS": 5.01, "r²SCAN": 4.09}, "doubts_on_the_cross_section": "In HSE06 the capture releases over three times its relaxation energy, where one vibration gives far too little, and other routes usually take over.", "direct_multiphonon_cross_section_at_300_K_cm²": {"HSE06": "under 1e-24", "DD-r²SCAN": "under 1e-24", "HISS": "under 1e-24", "r²SCAN": "under 1e-24"}, "in_HSE06": {"coupling_eV_per_u½Å": 0.008, "coupling_taken_at": "Hf_Al–v_Al(-1)", "Sommerfeld_factor_at_300_K": 1.0}}, "hole_capture": {"reaction": "Hf_Al–v_Al(-1) + h⁺ → Hf_Al–v_Al(0)", "centre": "attractive", "energy_released_eV": {"HSE06": 1.97, "DD-r²SCAN": 2.55, "HISS": 2.5, "r²SCAN": 1.43}, "barrier_rests_on_an_extended_curve_in": "HSE06, DD-r²SCAN, HISS and r²SCAN", "Marcus's_barrier_eV": {"HSE06": 0.5, "DD-r²SCAN": 0.85, "HISS": 0.7, "r²SCAN": 0.32}, "emitted_light_eV": {"HSE06": 1.19, "DD-r²SCAN": 1.7, "HISS": 1.6, "r²SCAN": 0.82}, "its_width_at_0_K_eV": {"HSE06": 0.54, "DD-r²SCAN": 0.58, "HISS": 0.6, "r²SCAN": 0.49}, "absorbed_light_that_frees_the_carrier_eV": {"HSE06": 2.68, "DD-r²SCAN": 3.4, "HISS": 3.42, "r²SCAN": 1.98}, "doubts_on_the_cross_section": "An attractive centre often captures much faster through its hydrogen-like states.", "direct_multiphonon_cross_section_at_300_K_cm²": {"HSE06": 6.5e-17, "DD-r²SCAN": 1.3e-19, "HISS": 1.2e-18, "r²SCAN": 1.3e-15}, "its_range_among_the_hybrids_in_decades": 2.7, "in_HSE06": {"coupling_eV_per_u½Å": 0.048, "coupling_taken_at": "Hf_Al–v_Al(0)", "Sommerfeld_factor_at_300_K": 16.0, "coefficient_at_300_K_cm³_per_s": 6.1e-10, "cross_section_cm²": {"150 K": 7.5e-17, "450 K": 1e-16}, "its_activation_energy_near_300_K_eV": 0.01}}, "agreement_between_methods": {"the_level_lies": {"in the gap's lower half": "HSE06, DD-r²SCAN, HISS and r²SCAN"}, "the_lower_barrier_on_the_curves_is": {"the hole's": "HSE06, DD-r²SCAN, HISS and r²SCAN"}, "the_electron's_capture_is": {"inverted": "HSE06, DD-r²SCAN, HISS and r²SCAN"}, "the_hole's_capture_is": {"inverted": "HSE06, DD-r²SCAN, HISS and r²SCAN"}, "range_of_λ_among_the_hybrids_as_percent_of_its_mean": 19}, "atoms_in_HSE06": {"orbital_that_takes_the_carrier": "By Löwdin's projections at x = 0.5 and one k-point, which can make like atoms differ, it has 66% on N6 (mostly p), and 2% on the half of the atoms that is furthest from the defect.", "bonds_and_near_distances_that_change_most_Å_from_0_to_-1": ["Al1–N6 1.890 → 1.800", "N6–Al3 1.872 → 1.791", "Al2–N6 1.871 → 1.795", "N5–N6 3.557 → 3.487", "N5–N1 3.313 → 3.382", "N2–N1 3.304 → 3.358", "N8–Al1 1.871 → 1.911", "N2–Hf1 2.596 → 2.557", "Al2–N9 1.872 → 1.909"], "shortest_distances_between_a_vacancy's_neighbours_Å": ["N–N 3.32 → 3.33 (3.07 in the perfect crystal)", "N–N 3.30 → 3.36 (3.07 in the perfect crystal)", "N–N 3.31 → 3.38 (3.07 in the perfect crystal)", "N–N 3.50 → 3.47 (3.11 in the perfect crystal)", "N–N 3.48 → 3.50 (3.11 in the perfect crystal)", "N–N 3.56 → 3.49 (3.11 in the perfect crystal)"], "columns": "atom | place at x = 0, in Å from the defect's middle | move to x = 1, in Å | moments at x = 0 and 1, in μB | Bader charges likewise", "nearest_atoms": ["Hf1 | 0.74 -0.43 1.07 | 0.01 -0.01 -0.02 | 0.01 0.00 | 2.41 2.40", "N1 | -0.94 0.55 0.95 | 0.01 -0.03 0.09 | 0.04 0.01 | -2.11 -2.12", "N2 | 0.96 -0.56 -1.51 | 0.02 -0.02 0.02 | 0.03 0.01 | -2.38 -2.38", "N3 | 2.52 0.54 0.77 | 0.01 0.01 0.00 | 0.00 0.00 | -2.30 -2.31", "N4 | 0.79 -2.46 0.77 | 0.00 -0.02 0.00 | 0.00 0.00 | -2.30 -2.31", "N5 | -2.51 -0.60 -1.73 | 0.00 0.00 0.00 | 0.73 0.72 | -1.75 -1.76", "N6 | -0.75 2.49 -1.74 | -0.01 -0.08 0.04 | 0.73 0.02 | -1.75 -2.40", "N7 | 0.82 -0.47 3.25 | 0.01 -0.01 0.00 | 0.00 0.00 | -2.34 -2.35", "N8 | -0.72 0.42 -4.11 | 0.00 0.00 0.00 | 0.02 0.01 | -2.47 -2.48", "Al1 | -0.74 2.23 -3.61 | 0.00 0.01 0.12 | 0.03 0.00 | 2.48 2.48", "Al2 | 0.87 3.13 -1.04 | -0.09 -0.03 -0.04 | 0.03 0.00 | 2.48 2.48", "Al3 | -2.35 3.15 -1.03 | 0.08 -0.02 -0.04 | 0.03 0.00 | 2.48 2.48", "N9 | 2.39 2.25 -1.68 | -0.01 0.01 0.01 | 0.00 0.00 | -2.49 -2.49"]}, "curves_in_HSE06": {"columns": "x | Q in u½Å | the cell's energy in eV above its own minimum, of Hf_Al–v_Al(0) | of Hf_Al–v_Al(-1). Brackets mark a point that the curve leaves out, as one charge's electrons are changing their state there or before it, and a dash one that wasn't obtained.", "points": ["-2.18 | -2.71 | 2.587 | –", "-1.58 | -1.97 | 1.391 | –", "-1.02 | -1.27 | 0.594 | (1.408)", "-0.49 | -0.61 | 0.138 | (0.859)", "0.00 | 0.00 | 0.000 | 0.516", "0.25 | 0.31 | 0.037 | 0.322", "0.50 | 0.62 | 0.146 | 0.151", "0.75 | 0.93 | 0.329 | 0.039", "1.00 | 1.24 | 0.582 | 0.000", "1.48 | 1.84 | (1.205) | 0.149", "1.95 | 2.43 | – | 0.609", "2.43 | 3.03 | – | 1.407", "2.93 | 3.65 | – | 2.607"]}, "host_crystal": {"primitive_cell_Å": ["3.1071 0.0000 0.0000", "-1.5536 2.6908 0.0000", "0.0000 0.0000 4.9789"], "supercell_matrix": [[-4, 0, 0], [1, -2, 2], [2, 5, 0]], "nearest_image_Å": 12.4, "means_over_directions_in_r²SCAN": {"optical_permittivity": 4.24, "static_permittivity": 8.23, "mean_longitudinal_optical_phonon_meV": 113}, "masses_of_one_band_and_valley_in_HSE06": {"electron": {"density_of_states": 0.3, "harmonic_mean": 0.3}, "hole": {"density_of_states": 1.6, "harmonic_mean": 0.64}}}, "notes_on_the_results": {"notes_with_values_in_HSE06_unless_they_name_another_method": ["In r²SCAN the carrier moves to other atoms on the way to the conduction band, and the curves follow it. Its first orbital might give a lower barrier."]}, "run_times": ["HSE06 relaxation and search for lower electronic states in our DFT code, 3 runs (159 atoms): 27 to 34 s each on one H100.", "HSE06 in our DFT code: both charges' relaxations, the points of both curves, and the searches for lower electronic states (159 atoms): 144 s on one H100.", "HSE06 relaxation of the perfect supercell, and band edges in the primitive cell, in our DFT code (160 atoms): 16 s on one H200.", "HSE06 electron–phonon couplings with the band edges in our DFT code (159 atoms): 119 s on one H100.", "DD-r²SCAN in our DFT code: both charges' relaxations, the points of both curves, and the searches for lower electronic states (159 atoms): 193 s on one H100.", "DD-r²SCAN relaxation of the perfect supercell, and band edges in the primitive cell, in our DFT code (160 atoms): 17 s on one H200.", "HISS in our DFT code: both charges' relaxations, the points of both curves, and the searches for lower electronic states (159 atoms): 197 s on one H100.", "HISS relaxation of the perfect supercell, and band edges in the primitive cell, in our DFT code (160 atoms): 34 s on one H200.", "r²SCAN in our DFT code: both charges' relaxations, the points of both curves, and the searches for lower electronic states (159 atoms): 718 s on 32 vCPUs (AMD EPYC 9755).", "r²SCAN relaxation of the perfect supercell, and band edges in the primitive cell, in our DFT code (160 atoms): 12 s on one H200."]}